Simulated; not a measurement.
{"formula": "TlAgTe3", "space_group": "C2/c", "property": "spin–orbit splittings at the band edges", "method": {"name": "r²SCAN with spin–orbit coupling", "program": "dft", "known_error": "In our tests on 11 semiconductors with no atom heavier than tellurium, r²SCAN's split-off energies were typically 5% under the measured ones (in Carrier and Wei, arXiv:cond-mat/0403409), while its gaps are usually too narrow, and its spin splittings have had only one test against measurement (Sakano et al., arXiv:1205.3005)."}, "notes": ["The bands, and so the gap, were made self-consistent with spin–orbit coupling, with no atom moved.", "The crystal has an inversion, which with time reversal keeps every level twofold, so no band's spins are split.", "Coordinates of k are in the reciprocal axes of the conventional cell.", "The remaining notes are on the crystal's structure and ground state.", "r²SCAN+rVV10 puts Cu's and Ag's filled d levels too high, so such a compound's gap is typically 0.6 to 1.1 eV too narrow, and can close.", "With spin–orbit coupling a gap in r²SCAN+rVV10 is usually too narrow, so it needn't be nearer the real one than the gap without."], "structure": {"cell": {"a": 7.169, "b": 11.3, "c": 8.055, "beta": 101.99}, "sites": [["Tl", "4e", 0, 0.1662, 0.25], ["Ag", "4e", 0, 0.4355, 0.25], ["Te", "4e", 0, 0.7703, 0.25], ["Te", "8f", 0.251, 0.434, 0.0449]], "relaxed_in": "r²SCAN+rVV10", "starting_structure": "a calculated one from the Alexandria database"}, "values": {"r²SCAN_gap_without_the_coupling_eV": 0.69, "r²SCAN_gap_with_the_coupling_eV": 0.55, "valence_top_at": "near k = (0.17, 1, 0.19)", "conduction_bottom_at": "near k = (0.17, 1, −0.19)", "valence_spin_splitting_meV": 0, "valence_spin_splitting_coefficient_α_eV_Å": 0, "conduction_spin_splitting_meV": 0, "conduction_spin_splitting_coefficient_α_eV_Å": 0}, "ground_state": {"method": "r²SCAN+rVV10", "program": "dft", "energy_above_hull_meV_per_atom": 52, "magnetic_order": "none"}, "notes_on_the_results": {"notes": ["Without the coupling, neither edge is a threefold level that lies clear of the other bands, so no split-off energy is given."]}, "run_times": {"this_property": ["r²SCAN single point, 2 runs (10 atoms): 5 s (30 k-points) and 9 s (128 k-points) on 4 vCPUs (AMD EPYC).", "r²SCAN single point with band energies, 4 runs (10 atoms, 84 k-points): from 6 s (bands at 45 k-points) to 23 s (bands at 136 k-points) on 16 vCPUs, summing to 50 s.", "r²SCAN+SOC single point with band energies (10 atoms, 48 k-points, with a search for the band edges over many further k-points): 54 s on 16 vCPUs (Intel Xeon).", "Together these used 29 vCPU-minutes."]}}